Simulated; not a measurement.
{"formula": "ScVNi2Sn2", "space_group": "Pmn2_1", "property": "orbital make-up of the electronic states", "method": {"name": "r²SCAN, with Löwdin's projections of the states", "program": "our DFT code", "known_error": "In our tests on 61 crystals, our DFT code and VASP agreed within 0.05 eV on a centre and 1 point on a share nine times in ten, but another choice of orbitals often changes a share by 10 to 60% of itself, and typically moves a centre by 0.1 eV, or by 0.3 for an early metal's d and 0.7 for a metal's p."}, "notes": ["Our DFT code projects the states on free atoms' orbitals, made orthogonal by Löwdin's method, and our own script averages over energy, so counts and shares are approximate.", "A shell's centre is the mean energy of the middle 80% of its filled states, over all its element's atoms, and its marks are the means around their 10% and 90% points. Its count includes its share of the bonds, so a formally empty shell has one too.", "Energies are from the valence-band top, and states are counted down to −12 eV, or −17 for Sc 3d, V 3d, Sn 5s and Sn 5p. A shell may have gaps between its marks, so its centre is a mean and needn't be a level. Weight in a distant band can pull a mark far out, and the centre too.", "The shares of the highest filled and the lowest empty state are means over any states that are degenerate with them. Those within 0.3 eV can differ, since a flatter band nearby can outweigh that state.", "The rest of the states lies in shells that aren't named, such as most elements' outer s, or in no orbital, as between the atoms. Most metals' empty p shells aren't projected on, so their neighbours' counts and shares take in part of that weight.", "The d shell of Sc is wide enough to take in part of the neighbours' states, so its weight in the filled states can be too high.", "These states are calculated without spin–orbit coupling, which would split Sn 5p.", "The remaining notes are on the crystal's structure and ground state.", "In an intermetallic compound, boride, carbide or silicide of a transition metal, the gap in r²SCAN can be too wide as well as too narrow."], "values": {"filled_shells": {"Sc 3d": {"electrons_per_atom": 1.9, "centre_eV": -1.77, "lower_mark_eV": -5.4, "upper_mark_eV": -0.3}, "V 3d": {"electrons_per_atom": 3.9, "centre_eV": -1.54, "lower_mark_eV": -3.6, "upper_mark_eV": -0.4}, "Ni 3d": {"electrons_per_atom": 8.8, "centre_eV": -2.19, "lower_mark_eV": -3.2, "upper_mark_eV": -1.2}, "Sn 5s": {"electrons_per_atom": 1.4, "centre_eV": -7.71, "lower_mark_eV": -9.0, "upper_mark_eV": -4.2}, "Sn 5p": {"electrons_per_atom": 3.2, "centre_eV": -2.65, "lower_mark_eV": -4.7, "upper_mark_eV": -0.6}}, "shares_within_0.3_eV_of_the_valence_band_top_percent": {"V 3d": 41, "Sc 3d": 25, "Sn 5p": 15, "Ni 3d": 13, "the rest": 6}, "shares_within_0.3_eV_of_the_conduction_band_bottom_percent": {"V 3d": 59, "Ni 3d": 25, "Sn 5p": 8, "Sc 3d": 5, "the rest": 2}, "shares_of_the_highest_filled_state_percent": {"V 3d": 35, "Sc 3d": 30, "Sn 5p": 16, "Ni 3d": 14, "the rest": 5}, "shares_of_the_lowest_empty_state_percent": {"V 3d": 47, "Ni 3d": 32, "Sn 5p": 10, "Sc 3d": 9, "the rest": 2}}, "structure": {"cell": {"a": 4.204, "b": 8.392, "c": 5.965}, "sites": [["Sc", "2a", 0, 0.1224, 0], ["V", "2a", 0, 0.6257, 0.0203], ["Ni", "2a", 0, 0.3881, 0.2725], ["Ni", "2a", 0, 0.8558, 0.2431], ["Sn", "2a", 0, 0.1304, 0.4968], ["Sn", "2a", 0, 0.6214, 0.5264]], "relaxed_in": "r²SCAN", "starting_structure": "a calculated one from the Open Quantum Materials Database"}, "ground_state": {"method": "r²SCAN", "program": "our DFT code", "energy_above_hull_meV_per_atom": 0, "magnetic_order": "none"}, "run_times": {"this_property": ["Our DFT code, r²SCAN single point with density of states (12 atoms, 140 k-points, 910-point k-mesh for the density of states): 52 s on 16 vCPUs (AMD EPYC)."]}}